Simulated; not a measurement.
{"step": "SiClF* → SiCl* + F*", "face": "ZrSi₂(021)", "about": "Part of a network of reactions for the thermal atomic layer deposition of ZrSi2 on itself. The slab was cut from the crystal at rev-vdW-DF2's lattice (a = 3.698, b = 14.789, c = 3.674 Å), and is 8.9 Å thick, with its lowest 56% of atoms held and Si outermost. In rev-vdW-DF2 it had the lowest surface energy, by only 2.8%, of 36 endings of 9 low-index faces that aren't polar, each in its smallest cell, at chemical potentials midway between those of the film's equilibria with its two neighbouring solids. In rev-vdW-DF2's tests of this slab with Cl, CO and an adatom, a finer k-mesh than the energies' moved an energy of adsorption by up to 0.02 eV (1.3%), a wider cell (where the site was the same) by 0.03 eV (2.3%), and more held layers by 0.10 eV (7.1%), where the percentages are of those energies' mean size. By rev-vdW-DF2's static energies this ending would take up more Si even at the film's Si-poor limit, so a lone fragment here binds to a face that would probably be partly covered.", "method": "Plane-wave PAW DFT in our DFT code. rev-vdW-DF2 made the structures and vibrations, from starts that learned potentials proposed, and r²SCAN+rVV10, optB88-vdW and RPBE are single points on those structures. optB88-vdW is close kin to rev-vdW-DF2, so their agreement shows little, and RPBE has no dispersion, so it binds large fragments too weakly. A star marks what is adsorbed. Each fragment is alone in its cell on a clean face, where a film that grows is crowded and rough. Energies are electronic, with no zero-point energy unless they say so. The slab is Zr18Si36, with its lowest 30 atoms held, in a cell of 0.92 nm² by 25 Å, with a dipole correction. Its k-mesh is 2×2 shifted for structures and 3×3 for energies, which are extrapolated from a Gaussian smearing of 0.2 eV. Each energy had a search for lower electronic states. rev-vdW-DF2's also tested for a magnet, and the other methods have spin only where it found one. Wavenumbers are with the slab held still, so by the reduced mass the stretch of a bond to one of its atoms is too low, by up to about half where that atom is much the lighter. Reactants and products are each at their lowest found, and apart, from runs that aren't among those timed here. Atoms count as bonded within 1.22 times the sum of their covalent radii plus 0.1 Å, and hollows of different stacking aren't told apart.", "search": "The learned potential PET-MAD began 18 scans and 40 guesses with the bonds half made, and refined the lowest, which it also tried at 24 other places. Another learned potential climbed from 32 copies of the lowest tops. DFT tried 2 of the lowest paths, and a lower one may exist. Moves between sites and conformers are taken to be faster than the step. One calculator jumped between all these structures, which is the likely cause of any warning on its trajectory's energy.", "known_errors": ["Against 15 barriers of small molecules on Ru, Rh, Ir and NiAl, derived from measurements (three are those of functionals that match molecular beams, one of them RPBE), the mean absolute error was 0.41 eV (46% of the mean size) in rev-vdW-DF2, 0.50 (55%) in r²SCAN+rVV10, 0.35 (39%) in optB88-vdW and 0.16 (18%) in RPBE. On average rev-vdW-DF2 put the 7 from the gas 0.56 eV (77%) too low, the 5 splittings on the surface 0.29 eV (31%) too low and the 3 recombinations 0.28 eV (22%) too high. In rev-vdW-DF2, 29 differences between them of over 0.2 eV (0.87 on average) were 58% off, and 86% had the right sign. So rev-vdW-DF2 missed our pass mark (0.2 eV and 25%, with differences under 50% off and 85% right in sign). RPBE met it. Trends between faces are barely tested. No measured case had a halogen, a precursor or a large ligand, or was on Mo or a silicide.", "A random 162 steps were searched again on PET-MAD alone, about three times as hard and from another seed. In rev-vdW-DF2 its top was over 0.1 eV lower (about 14% of a typical barrier) in 24, and that much higher in 11. Only 10 of the lower ones were converged saddles that lead to the products, and those were at most 0.5 eV lower.", "As a test of the program alone, VASP made r²SCAN+rVV10 single points on the same structures for 1099 steps of smaller fragments without spin. Its barriers differed from our DFT code's by a mean 0.004 eV (0.6% of their mean size), and by at most 0.03."], "outcome": "The top is a saddle that was converged on DFT's forces, with a negative curvature along its mode. DFT relaxations from its two sides gave the structures before and after it. Those could stop at 0.05 eV/Å, so either may be a shelf and no true minimum.", "top_above_the_reactants_eV": {"rev-vdW-DF2": 0.58, "r²SCAN+rVV10": 0.77, "optB88-vdW": 0.62, "RPBE": 0.67, "range": "0.19 eV, 29% of their mean size (0.19 eV without RPBE)"}, "reaction_energy_eV": {"rev-vdW-DF2": -0.33, "r²SCAN+rVV10": -0.33, "optB88-vdW": -0.26, "RPBE": -0.28, "range": "0.07 eV, 23% of their mean size (0.07 eV without RPBE)", "signs": "agree"}, "rates": {"about": "By transition-state theory, at kT/h over the highest in free energy of the top and the two sides, with no tunnelling, diffusion or count of equivalent paths. Where two fragments meet, a constant is per site, and is to be multiplied by both coverages. The adsorbate's atoms vibrate harmonically on a rigid slab, with imaginary modes and those under 50 cm⁻¹ raised to that, which understates the entropy of what is loosely bound.", "°C": [200, 300, 400], "forward": {"rev-vdW-DF2_zero_point_change_to_the_top_eV": -0.03, "rev-vdW-DF2_prefactor_over_the_top_at_300_°C_per_s": "3.3e+12", "log10_rate_constant_per_s": {"rev-vdW-DF2": [6.7, 7.7, 8.5], "r²SCAN+rVV10": [4.7, 6.1, 7.1], "optB88-vdW": [6.2, 7.4, 8.2], "RPBE": [5.6, 6.9, 7.7], "range": [2.0, 1.6, 1.4], "range_without_RPBE": [2.0, 1.6, 1.4]}}, "backward": {"rev-vdW-DF2_zero_point_change_to_the_top_eV": -0.02, "rev-vdW-DF2_prefactor_over_the_top_at_300_°C_per_s": "4.6e+12", "log10_rate_constant_per_s": {"rev-vdW-DF2": [3.1, 4.8, 6.0], "r²SCAN+rVV10": [1.1, 3.2, 4.6], "optB88-vdW": [3.4, 5.1, 6.2], "RPBE": [2.7, 4.4, 5.7], "range": [2.3, 1.9, 1.6], "range_without_RPBE": [2.3, 1.9, 1.6]}}}, "in_rev-vdW-DF2": {"apart": {"SiClF*": "Si to 2 Si and 1 Zr", "F*": "F to 1 Si and 1 Zr", "SiCl*": "Si to 3 Si and 2 Zr"}, "along_the_path": {"before": {"eV_against_the_top_on_the_structures_mesh": -0.17, "parting_F1–Si2_Å": 1.74, "bonded": "F to 1 Zr; Si to 2 Si and 2 Zr"}, "top": {"eV_against_the_top_on_the_structures_mesh": 0.0, "parting_F1–Si2_Å": 2.2, "bonded": "F to 1 Zr; Si to 3 Si and 2 Zr"}, "after": {"eV_against_the_top_on_the_structures_mesh": -0.13, "parting_F1–Si2_Å": 2.85, "bonded": "F to 1 Zr; Si to 3 Si and 2 Zr"}}, "at_the_top": {"bonds_to_the_slab_Å": {"F1–Zr(s)": [2.09], "Si2–Si(s)": [2.4, 2.5, 2.84], "Si2–Zr(s)": [2.9, 3.02]}, "own_bonds_Å": {"F1–Si2": 2.2, "Si2–Cl3": 2.08}, "bader_charge_e": -0.7, "bader_charges_e": {"F1": -0.77, "Si2": 0.78, "Cl3": -0.71}, "work_function_eV": {"clean": 4.95, "with_it": 5.28}, "d_band_centre_of_the_bonded_atoms_when_clean_eV": 1.3, "largest_move_of_a_slab_atom_Å": 0.23, "wavenumbers_cm-1": "147i 50 92 143 159 192 242 417 522", "structure_Å": "F1 0.00 0.00 1.18; Si2 2.04 0.70 0.74; Cl3 2.32 0.92 2.78; Zr(s) -0.31 0.17 -0.88; Si(s) 2.32 0.57 -2.09; Zr(s) 1.73 3.12 -1.05; Si(s) 2.09 -1.35 -0.50; Si(s) 4.02 1.60 -0.49"}}, "run_times": ["a search for a fragment's poses with the learned potential PET-MAD (57 atoms): 261 s on 16 vCPUs (AMD EPYC).", "a search for a step's saddles with the learned potential PET-MAD (57 atoms): 256 s on 16 vCPUs (AMD EPYC).", "rev-vdW-DF2 search for a saddle and its ends in our DFT code, with the learned potential PET-MAD choosing the steps (57 atoms): 534 s on 16 vCPUs (AMD EPYC).", "rev-vdW-DF2 relaxation of a slab in our DFT code (54 atoms): 18 s on 16 vCPUs (AMD EPYC).", "rev-vdW-DF2 single point on a slab in our DFT code, with a search for lower electronic states, 3 runs (54 to 57 atoms): 11 to 201 s each on 16 vCPUs (AMD EPYC, Intel Xeon).", "r²SCAN+rVV10 single point on a slab in our DFT code, with a search for lower electronic states, 2 runs (54 to 57 atoms): 72 to 105 s each on 16 vCPUs (Intel Xeon).", "optB88-vdW single point on a slab in our DFT code, with a search for lower electronic states, 2 runs (54 to 57 atoms): 50 to 60 s each on 16 vCPUs (Intel Xeon).", "RPBE single point on a slab in our DFT code, with a search for lower electronic states, 2 runs (54 to 57 atoms): 16 to 32 s each on 16 vCPUs (AMD EPYC).", "searches for saddles and their ends with a learned potential, and not DFT (57 atoms): 23 s on one shared H100.", "rev-vdW-DF2 force constants of an adsorbate by finite differences in our DFT code (57 atoms): 157 s on 16 vCPUs (AMD EPYC)."]}